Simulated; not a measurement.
{"formula": "KCN", "space_group": "Cc", "property": "band gap under pressure", "method": {"name": "r²SCAN, from cells of slightly less and more volume with the shape and atoms relaxed, at 0 K", "program": "dft", "known_error": "In our tests of r²SCAN on nine mostly stiff crystals without moments, the gap's dE/d ln V was on average 1.0 eV from the measured one and its dE/dP 7 meV per GPa, though a soft crystal's error per GPa can be many times that."}, "notes": ["The remaining notes are on the crystal's structure and ground state.", "The gap in r²SCAN is typically 20 to 30% too narrow, by our tests."], "structure": {"cell": {"a": 7.413, "b": 4.648, "c": 8.294, "beta": 108.94}, "sites": [["K", "4a", 0, 0.1926, 0], ["C", "4a", 0.2288, 0.3247, 0.7086], ["N", "4a", 0.2666, 0.146, 0.8134]], "relaxed_in": "r²SCAN", "starting_structure": "a calculated one from the Materials Project"}, "values": {"gap_slope_with_pressure_meV_per_GPa": -235, "gap_slope_with_log_volume_eV": 3.7, "least_direct_gap_slope_with_log_volume_eV": 3.66, "hydrostatic_bulk_modulus_GPa": 15.8}, "measured": ["Measured on KCN (cubic, Fm-3m): bulk modulus 14.3 GPa (single crystal, 298 K, derived from single-crystal elastic constants).", "Measured on KCN (NaCl type, Fm-3m): bulk modulus 14.3 GPa."], "ground_state": {"method": "r²SCAN", "program": "dft", "energy_above_hull_meV_per_atom": 123, "band_gap_eV": 5.6, "magnetic_order": "none"}, "notes_on_the_results": {"notes": ["With 2% less and more volume (steps of 0.02 in ln V), and the shape and atoms relaxed, the pressure changes by +0.33 and −0.30 GPa, which is a bulk modulus of 15.8 GPa. Each 1% of volume changes a by 0.41%, b by 0.05% and c by 0.62%, and the angles too.", "The r²SCAN gap changes by −74 meV when squeezed and by +74 meV when stretched, so dE/d ln V is 3.70 eV and dE/dP is −234.6 meV per GPa.", "The least direct gap changes by −73 meV when squeezed and by +73 meV when stretched, so its dE/d ln V is 3.66 eV and its dE/dP is −232.1 meV per GPa."]}, "run_times": {"this_property": ["r²SCAN relaxation in a fixed cell, 9 runs (6 atoms, 288 k-points): from 7 s (1 step) to 15 s (4 steps) on 16 vCPUs, summing to 90 s.", "r²SCAN single point with band energies, 3 runs (6 atoms, bands at 80 k-points): from 7 s (72 k-points) to 11 s (75 k-points) on 4 vCPUs (AMD EPYC), summing to 25 s.", "Together these used 26 vCPU-minutes."]}}